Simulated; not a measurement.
{"formula": "Hf2Pd2AlSb", "space_group": "I-42d", "property": "core-level shift in X-ray photoemission", "of": {"line": "Pd 3d", "reference": "palladium, in space group 225"}, "method": {"name": "r²SCAN without spin–orbit coupling, with a core electron taken out of one atom in a supercell of 48 atoms, and the valence electrons relaxed (ΔSCF). Our own script subtracts the reference crystal's result", "program": "VASP 6.6.1, with our DFT code and pydefect 0.10.1 for a charged supercell's images", "known_error": "In our tests on 31 lines of mostly covalent crystals with a gap and no oxygen or halogen, it missed the measured shifts by 0.3 eV on average, usually too high, and by about 0.9 in diamond, AlN and ZnS, while in ionic oxides most shifts were about 1 eV too high."}, "notes": ["The hole leaves the supercell charged. The screening part includes a correction of +0.11 eV for its periodic images, with the electrons' permittivity of 17.9 to 18.2 that our DFT code gives in r²SCAN.", "Counted from the valence band's top, as the known error's measurements of such crystals are too, a shift tells as much of that top as of the atom's charge. Counted from the Fermi level, as most spectra are, the line would lie higher by up to that top's real distance from the conduction band. The top is r²SCAN's, whose error differs between kinds of state, so a small shift between two crystals with unlike tops may be the functional's.", "If the valence band's top is mainly of the p states of Sb, spin–orbit coupling would raise it, and the shift with it, by tenths of an eV.", "A positive shift is a higher binding energy than the reference's. The initial-state part is from the level's depth in the ground state, and the screening part is positive where the hole is screened less well than in the reference. Satellites, vibrations and surfaces are left out.", "The level's depth is from the crystal's own cell, and the screening part from two runs of the supercell with the same settings, with the hole and without. There the hole's atom is a species of its own, and the others may have softer PAW files.", "The reference was calculated at its measured structure.", "The remaining notes are on the crystal's structure and ground state.", "In an intermetallic compound, boride, carbide or silicide of a transition metal, the gap in r²SCAN can be too wide as well as too narrow."], "structure": {"cell": {"a": 6.245, "c": 12.492}, "sites": [["Hf", "8c", 0, 0, 0.2449], ["Pd", "8d", 0.2425, 0.25, 0.125], ["Al", "4a", 0, 0, 0], ["Sb", "4b", 0, 0, 0.5]], "relaxed_in": "r²SCAN", "starting_structure": "a calculated one from the Open Quantum Materials Database"}, "values": {"binding_energy_from_the_valence_band_top_eV": 337.48, "binding_energy_shift_eV": 2.4, "initial_state_part_eV": 1.48, "screening_part_eV": 0.92, "counted_from": "the valence band's top", "reference_counted_from": "the Fermi level"}, "ground_state": {"method": "r²SCAN", "program": "our DFT code", "energy_above_hull_meV_per_atom": 0, "magnetic_order": "none"}, "run_times": {"this_property": ["Our DFT code, r²SCAN DFPT permittivity and Born charges with their ground state (12 atoms, 147 k-points, further k-points of its own for the field's response): 78 s on 16 vCPUs (AMD EPYC).", "pydefect, image-charge correction: 1 s on 4 vCPUs (Intel Xeon).", "Its runs, timed or not, include those on its reference."]}}